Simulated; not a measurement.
{"material": "amorphous SiO₂/largely crystalline HfO₂ with an oxide layer of 50% Ca and 50% Mg", "family": "dipole layers between amorphous silica and largely crystalline hafnia", "design": {"dopant": "Mg", "codopant": "Ca", "share": 50}, "added_cations_1e14_per_cm2": {"Ca": 3.63, "Mg": 3.63}, "method": "Learned potentials made this structure. NEP89 quenched the two films, and PET-MAD relaxed them, and then, with every mass set to 25 u, melted the middle of the stack at 5000 K, held it at 3200 K for 4.5 ps, cooled it to 1400 K in 9 ps and then to 100 K, and relaxed it. r²SCAN at 500 eV (PAW, Γ point, dipole correction) then relaxed it for up to 12 steps, towards 0.12 eV/Å. Atoms tagged 0 stayed where the potentials put them, and those tagged 2 moved as one body. The undoped stacks' and crystalline oxides' values were calculated beforehand in the DFT code, with the same PAW files. A threshold shift is the vacuum step of a blank, which is the same stack with a layer of HfO₂, less this stack's.", "check_against_measurements": "This method missed its check: for six elements, differences between mean shifts were 0.32 V off, where 0.25 was allowed and predicting no change gives 0.44. That supports a large change's direction, and not its size. The other quantities are unchecked. No measured shift was compared for Ca.", "limits": "There is no silicon channel, gate metal or fixed charge, and the layer was put at the interface by hand. The potentials have no explicit long-range electrostatics. PET-MAD's energies favour large dipoles more than r²SCAN's do, so it probably exaggerates differences between layers. The slab's free faces can set its gap. The melt's height is fixed by an assumed volume for each oxide, which the added thickness mostly repeats.", "note": "This is one small glass. Its step scatters from glass to glass by 0.6 to 1.2 V, depending on the layer, so only the mean of many is a prediction. A state's shares are as the DFT code divides it among the atoms, and another division would give other shares.", "zero_of_the_shifts": "The blank only adds HfO₂ to HfO₂, which should shift nothing, yet its vacuum step lies 0.26 ± 0.05 V from that of the stack with no layer, for an unknown cause. So the zero of these shifts is unsure by about that much, and those from the blank were mostly more negative than the measured ones.", "threshold_shift_of_all_cells_V": {"mean": -0.598, "standard_error": 0.076, "cells": 128, "mean_from_the_stack_with_no_layer": -0.333}, "r2SCAN": {"vacuum_step_hafnia_less_silica_eV": -1.162, "slab_gap_eV": 3.924, "highest_filled_state_shares": {"O": 0.89, "Si": 0.0, "Hf": 0.02, "Ca": 0.08, "Mg": 0.01}, "lowest_empty_state_shares": {"O": 0.4, "Si": 0.0, "Hf": 0.6, "Ca": 0.0, "Mg": 0.0}, "threshold_shift_V": 0.194, "largest_force_left_eV_per_angstrom": 0.1, "dopants": {"Ca": {"effective_coordination_number": 4.26, "oxygen_bond_angstrom": 2.317, "share_of_its_oxygens_on_Si": 0.69, "share_of_its_oxygens_on_Hf": 0.25}, "Mg": {"effective_coordination_number": 4.08, "oxygen_bond_angstrom": 2.018, "share_of_its_oxygens_on_Si": 0.38, "share_of_its_oxygens_on_Hf": 0.56}}, "Si_O_Si_bridges": 43, "oxygens_on_one_Si": 10, "O_O_bonds": 0}, "structure_from_the_learned_potentials": {"cell_angstrom": [10.5, 10.5, 29.0], "elements": "O O O Si O O Si O O Si Si Si O O Si Si O Si O Si O Si Si Si O O Si O Si O O O Si Si O O Si O O Si O O Si O O O O O O O O O O Si O Si Si O O Si O O O O O O O O Si O O O O Hf Hf O O O O O O O O Hf Hf O O Hf O O O Hf O O O O Hf Hf O O O O Hf O Hf O O O Hf O Hf Hf O O O O O Hf Hf Hf O O O Hf Hf O O Hf O Hf O O O Hf O Hf O O O O Hf O Hf O O O O Ca Ca Mg Mg Mg Mg O O Ca O O Ca O", "tags": "0110111100111100010000100000110111010111101111010000110011100111100010102121122122212112121111111122221112222122121112211221221112222211211222111111111111111111", "positions_angstrom": [[9.99, 1.163, 5.687], [6.294, 1.707, 10.794], [3.131, 5.83, 13.221], [6.334, 0.602, 7.476], [10.433, 8.39, 9.645], [8.057, 5.711, 12.613], [8.395, 4.131, 12.25], [0.637, 9.424, 12.001], [8.33, 4.993, 8.179], [7.31, 4.896, 9.443], [10.406, 1.618, 9.549], [4.128, 8.44, 10.114], [7.632, 9.979, 11.279], [0.586, 2.627, 10.584], [10.016, 8.405, 8.067], [2.273, 7.023, 7.297], [2.165, 5.665, 6.399], [6.815, 6.392, 11.86], [5.89, 4.426, 8.763], [10.462, 2.546, 6.476], [2.137, 4.033, 8.468], [7.879, 7.685, 6.253], [2.902, 2.277, 13.442], [8.198, 4.75, 6.562], [9.816, 9.944, 7.566], [5.176, 10.099, 6.924], [4.969, 8.501, 7.146], [7.59, 0.715, 6.458], [6.316, 9.422, 12.013], [6.978, 6.309, 10.233], [8.616, 7.689, 7.691], [3.115, 0.973, 12.509], [0.822, 3.794, 11.633], [0.257, 9.039, 13.599], [2.608, 6.528, 8.822], [8.002, 4.014, 10.636], [9.007, 10.452, 6.241], [4.435, 2.785, 13.642], [3.649, 4.794, 10.636], [7.417, 0.751, 10.249], [1.537, 0.42, 17.034], [3.49, 7.952, 6.702], [4.008, 5.758, 11.921], [6.57, 7.88, 12.421], [8.889, 1.373, 9.989], [2.244, 1.924, 14.934], [8.546, 9.016, 5.49], [10.007, 4.112, 12.483], [6.987, 0.029, 8.841], [0.841, 7.789, 7.346], [8.214, 6.169, 5.719], [1.482, 3.083, 6.115], [4.042, 7.239, 11.197], [1.891, 0.381, 15.369], [6.249, 7.796, 6.408], [5.566, 3.624, 7.364], [2.399, 5.118, 9.648], [5.56, 5.448, 12.345], [0.83, 0.309, 9.698], [2.477, 4.132, 6.883], [10.492, 2.224, 8.058], [7.716, 3.132, 13.278], [4.992, 9.507, 10.997], [2.579, 9.011, 10.161], [5.751, 10.317, 13.218], [5.664, 2.043, 7.676], [4.088, 3.887, 6.736], [4.992, 8.235, 8.735], [0.982, 9.387, 10.41], [6.736, 4.058, 6.315], [1.174, 5.116, 10.719], [9.41, 3.754, 6.132], [3.635, 0.426, 21.497], [1.062, 2.454, 17.8], [2.223, 5.683, 21.982], [2.573, 3.866, 17.722], [4.892, 0.068, 17.615], [8.844, 2.184, 23.461], [8.846, 9.18, 23.462], [2.604, 5.671, 19.744], [1.108, 0.433, 21.696], [6.359, 3.934, 21.697], [0.786, 9.184, 23.508], [6.542, 5.706, 18.166], [10.14, 0.432, 23.088], [1.931, 3.386, 12.734], [5.365, 7.388, 17.82], [2.224, 9.183, 21.982], [0.094, 4.357, 18.393], [8.845, 5.684, 23.464], [10.17, 8.622, 16.627], [8.981, 3.768, 19.425], [7.732, 2.208, 19.907], [10.195, 9.449, 19.3], [8.018, 5.708, 19.802], [6.616, 2.079, 15.846], [3.957, 7.445, 19.343], [8.852, 0.488, 19.423], [8.887, 7.427, 21.504], [3.594, 9.181, 23.454], [8.888, 0.428, 21.505], [0.785, 2.184, 23.509], [1.12, 8.894, 17.963], [2.467, 9.266, 19.651], [1.556, 5.688, 17.828], [6.36, 0.435, 21.696], [3.634, 3.93, 21.498], [1.106, 3.933, 21.693], [4.887, 7.433, 23.083], [10.203, 1.977, 19.203], [7.475, 9.184, 21.989], [2.222, 2.184, 21.981], [7.689, 9.209, 19.863], [6.033, 2.183, 23.51], [5.177, 5.673, 19.692], [7.719, 0.44, 17.833], [10.183, 2.631, 16.391], [4.887, 0.432, 23.082], [10.14, 3.932, 23.087], [8.518, 7.879, 15.749], [2.482, 2.031, 19.631], [1.109, 7.432, 21.695], [6.36, 7.434, 21.698], [3.998, 3.902, 19.248], [4.887, 3.933, 23.082], [6.034, 5.683, 23.51], [6.952, 9.118, 15.988], [6.409, 9.226, 18.027], [5.047, 9.166, 19.696], [7.474, 2.184, 21.988], [3.592, 2.181, 23.452], [3.594, 5.684, 23.453], [0.787, 5.682, 23.508], [10.139, 7.432, 23.087], [3.15, 9.948, 15.102], [9.074, 7.633, 19.454], [3.636, 7.429, 21.497], [5.054, 2.168, 19.321], [7.887, 7.535, 17.888], [8.884, 3.931, 21.505], [7.474, 5.684, 21.99], [6.034, 9.185, 23.509], [3.95, 0.449, 19.38], [0.291, 7.03, 18.729], [0.563, 10.438, 14.481], [0.802, 5.552, 15.985], [9.256, 8.6, 13.965], [3.216, 9.252, 12.951], [5.287, 0.313, 15.374], [6.442, 2.382, 17.786], [5.096, 1.505, 12.225], [1.644, 6.141, 14.343], [9.499, 4.554, 16.357], [1.4, 7.97, 13.908], [5.299, 4.227, 17.62], [6.136, 3.883, 14.633], [2.614, 7.474, 17.691], [8.132, 5.925, 15.809], [8.61, 1.248, 15.506], [7.888, 4.015, 17.813]]}, "structure_after_r2SCAN": {"cell_angstrom": [10.5, 10.5, 29.0], "elements": "O O O Si O O Si O O Si Si Si O O Si Si O Si O Si O Si Si Si O O Si O Si O O O Si Si O O Si O O Si O O Si O O O O O O O O O O Si O Si Si O O Si O O O O O O O O Si O O O O Hf Hf O O O O O O O O Hf Hf O O Hf O O O Hf O O O O Hf Hf O O O O Hf O Hf O O O Hf O Hf Hf O O O O O Hf Hf Hf O O O Hf Hf O O Hf O Hf O O O Hf O Hf O O O O Hf O Hf O O O O Ca Ca Mg Mg Mg Mg O O Ca O O Ca O", "tags": "0110111100111100010000100000110111010111101111010000110011100111100010102121122122212112121111111122221112222122121112211221221112222211211222111111111111111111", "positions_angstrom": [[9.99, 1.163, 5.687], [6.416, 1.754, 10.756], [3.189, 5.847, 13.206], [6.334, 0.602, 7.476], [10.441, 8.423, 9.634], [8.1, 5.795, 12.564], [8.422, 4.209, 12.24], [0.629, 9.641, 11.849], [8.33, 4.993, 8.179], [7.31, 4.896, 9.443], [10.477, 1.601, 9.526], [4.141, 8.434, 10.096], [7.662, 9.959, 11.242], [0.616, 2.61, 10.589], [10.016, 8.405, 8.067], [2.273, 7.023, 7.297], [2.165, 5.665, 6.399], [6.832, 6.439, 11.82], [5.89, 4.426, 8.763], [10.462, 2.546, 6.476], [2.137, 4.033, 8.468], [7.879, 7.685, 6.253], [2.942, 2.378, 13.313], [8.198, 4.75, 6.562], [9.816, 9.944, 7.566], [5.176, 10.099, 6.924], [4.969, 8.501, 7.146], [7.59, 0.715, 6.458], [6.324, 9.452, 11.962], [6.985, 6.33, 10.198], [8.616, 7.689, 7.691], [3.133, 1.069, 12.387], [0.824, 3.829, 11.577], [0.249, 9.176, 13.399], [2.608, 6.528, 8.822], [8.006, 4.031, 10.644], [9.007, 10.452, 6.241], [4.467, 2.884, 13.488], [3.65, 4.796, 10.626], [7.487, 0.737, 10.224], [1.508, 0.559, 16.795], [3.49, 7.952, 6.702], [4.046, 5.763, 11.897], [6.545, 7.911, 12.402], [8.984, 1.288, 9.991], [2.302, 2.022, 14.808], [8.546, 9.016, 5.49], [10.032, 4.18, 12.439], [6.987, 0.029, 8.841], [0.841, 7.789, 7.346], [8.214, 6.169, 5.719], [1.482, 3.083, 6.115], [4.075, 7.236, 11.171], [1.869, 0.48, 15.165], [6.249, 7.796, 6.408], [5.566, 3.624, 7.364], [2.406, 5.123, 9.633], [5.603, 5.459, 12.301], [0.97, 0.336, 9.53], [2.477, 4.132, 6.883], [10.492, 2.224, 8.058], [7.805, 3.246, 13.343], [4.998, 9.522, 10.95], [2.6, 8.993, 10.13], [5.759, 10.422, 13.093], [5.664, 2.043, 7.676], [4.088, 3.887, 6.736], [4.992, 8.235, 8.735], [1.024, 9.443, 10.306], [6.736, 4.058, 6.315], [1.152, 5.149, 10.662], [9.41, 3.754, 6.132], [3.717, 0.618, 21.106], [1.11, 2.663, 17.386], [2.305, 5.874, 21.591], [2.647, 4.078, 17.285], [4.893, 0.224, 17.295], [8.925, 2.376, 23.071], [8.927, 9.372, 23.072], [2.671, 5.842, 19.356], [1.19, 0.625, 21.306], [6.441, 4.126, 21.306], [0.868, 9.375, 23.118], [6.673, 5.904, 17.676], [10.221, 0.624, 22.698], [1.953, 3.486, 12.662], [5.436, 7.588, 17.427], [2.306, 9.374, 21.592], [0.194, 4.507, 18.082], [8.926, 5.876, 23.074], [10.197, 8.73, 16.305], [9.058, 3.936, 19.056], [7.792, 2.388, 19.522], [10.25, 9.616, 18.945], [8.087, 5.888, 19.382], [6.573, 2.22, 15.599], [4.04, 7.61, 18.944], [8.926, 0.665, 19.034], [8.969, 7.619, 21.114], [3.676, 9.372, 23.064], [8.969, 0.62, 21.115], [0.867, 2.375, 23.119], [1.168, 9.039, 17.623], [2.522, 9.44, 19.283], [1.59, 5.864, 17.477], [6.442, 0.627, 21.306], [3.716, 4.122, 21.108], [1.188, 4.124, 21.303], [4.969, 7.624, 22.693], [10.249, 2.15, 18.779], [7.557, 9.376, 21.599], [2.304, 2.376, 21.591], [7.747, 9.403, 19.503], [6.115, 2.375, 23.12], [5.248, 5.844, 19.241], [7.74, 0.617, 17.493], [10.217, 2.836, 16.0], [4.968, 0.624, 22.692], [10.221, 4.124, 22.697], [8.477, 8.044, 15.469], [2.532, 2.235, 19.241], [1.19, 7.624, 21.305], [6.442, 7.626, 21.308], [4.087, 4.12, 18.813], [4.969, 4.124, 22.692], [6.116, 5.874, 23.12], [6.978, 9.302, 15.657], [6.449, 9.421, 17.714], [5.099, 9.339, 19.35], [7.556, 2.376, 21.598], [3.674, 2.373, 23.062], [3.676, 5.876, 23.063], [0.869, 5.873, 23.118], [10.221, 7.624, 22.697], [3.104, 10.016, 14.927], [9.143, 7.825, 19.096], [3.718, 7.62, 21.107], [5.098, 2.372, 18.936], [7.946, 7.777, 17.548], [8.966, 4.123, 21.115], [7.556, 5.875, 21.6], [6.115, 9.377, 23.119], [3.956, 0.648, 19.012], [0.361, 7.191, 18.422], [0.547, 10.581, 14.266], [0.664, 5.748, 15.688], [9.249, 8.703, 13.688], [3.228, 9.33, 12.821], [5.231, 0.531, 15.148], [6.571, 2.513, 17.518], [5.106, 1.584, 12.078], [1.594, 6.273, 14.099], [9.438, 4.713, 16.005], [1.399, 8.094, 13.644], [5.392, 4.434, 17.144], [6.017, 4.089, 14.633], [2.665, 7.627, 17.304], [7.867, 6.084, 15.657], [8.555, 1.618, 14.948], [7.983, 4.136, 17.432]]}, "run_times": ["melt and quench of 2 cells with the learned potential PET-MAD, 64 runs (160 atoms): 2,110 to 10,808 s each on 4 vCPUs (AMD EPYC, Intel Xeon).", "r²SCAN relaxation, 128 runs (160 atoms): 82 to 822 s each on 16 vCPUs (AMD EPYC, Intel Xeon).", "HSE06 single point, 4 runs (160 atoms): 378 to 899 s each on 16 vCPUs (AMD EPYC, Intel Xeon)."]}